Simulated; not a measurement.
{"formula": "LaRhPtIn", "space_group": "P-3m1", "property": "relaxed structure and formation energy", "method": {"name": "r²SCAN", "program": "our DFT code", "known_error": "On alloys and other crystals with few anions or none in our tests, it missed measured formation enthalpies by 0.05 eV per atom and volumes by 1.5% on average. Its competing phases and elements may have used any of our builds. Put on one zero, their energies agreed within 0.13 meV per atom in nine of ten, but about one magnetic run in fifty ended in another state."}, "notes": ["A learned potential took the relaxation's first steps, and DFT finished it. No distortion of lower symmetry was looked for, except any that an order of spins or orbitals brings, so the crystal may be unstable against one.", "The values with spin–orbit coupling rest on a further run, with no atom moved. All the others leave it out. In our tests on six compounds, our DFT code and VASP differed by 0.01 eV per atom on average in the coupling's effect on the formation energy.", "The hull is built from a list of measured and predicted phases of these elements, in the same method. Most of those were relaxed by a learned potential and then loosely by DFT, which in a few left the potential's cell as it was.", "In our tests the cohesive energies of 22 transition metals missed by 0.4 eV per atom on average, and a compound carries its elements' errors in proportion.", "The states at the Fermi level are averaged over about 0.1 eV.", "A label such as In1 counts that element's sites, in the structure's order.", "The formation energy is relative to double hcp La, fcc Rh, fcc Pt and tetragonal In.", "Our list of phases has no other structure of this formula, so none was compared."], "values": {"formation_energy_eV_per_atom": -0.84, "energy_above_hull_meV_per_atom": 68, "cohesive_energy_eV_per_atom": 5.2, "band_gap_eV": 0.0, "states_at_fermi_level_per_eV_per_atom": 0.53, "unenhanced_sommerfeld_coefficient_mJ_per_K2_per_mol_of_atoms": 1.24, "density_g_per_cm3": 10.66, "volume_Å3_per_atom": 21.48, "magnetic_order": "none", "formation_energy_with_spin_orbit_eV_per_atom": -0.82, "band_gap_with_spin_orbit_eV": 0.0, "states_at_fermi_level_with_spin_orbit_per_eV_per_atom": 0.52, "dimensions_of_bonding": 3, "is_polar": false, "nearest_neighbours_Å": {"Rh–In": 2.75, "Pt–In": 2.76, "La–Rh": 2.99}, "neighbours": {"La": "4 Rh (1 at 2.99 and 3 at 3.08 Å), 4 Pt (3 at 3.13 and 1 at 3.19 Å) and 6 In (3 at 3.50 and 3 at 3.59 Å)", "Rh": "3 In at 2.75 Å, 4 La (1 at 2.99 and 3 at 3.08 Å), 3 Rh at 3.01 Å and 1 Pt at 3.23 Å", "Pt": "3 In at 2.76 Å, 3 Pt at 3.06 Å, 4 La (3 at 3.13 and 1 at 3.19 Å) and 1 Rh at 3.23 Å", "In1": "6 Rh at 2.75 Å and 6 La at 3.50 Å", "In2": "6 Pt at 2.76 Å and 6 La at 3.59 Å [distorted icosahedron]"}, "lowest_mixture_of_other_formulas": [{"formula": "LaPtIn", "space_group": "P-62m", "share_of_atoms": 0.375, "formation_energy_eV_per_atom": -1.104, "structure_is_from": "the Materials Project"}, {"formula": "LaRhPt", "space_group": "Imma", "share_of_atoms": 0.375, "formation_energy_eV_per_atom": -0.974, "structure_is_by_analogy": true}, {"formula": "RhIn", "space_group": "Pm-3m", "share_of_atoms": 0.25, "formation_energy_eV_per_atom": -0.515, "structure_is_from": "the Materials Project"}], "energy_above_that_mixture_meV_per_atom": 68}, "structure": {"cell": {"a": 4.594, "c": 9.402}, "sites": [["La", "2d", "1/3", "2/3", 0.2426], ["Rh", "2d", "1/3", "2/3", 0.9245], ["Pt", "2d", "1/3", "2/3", 0.5814], ["In", "1a", 0, 0, 0], ["In", "1b", 0, 0, 0.5]], "relaxed_in": "r²SCAN", "before_relaxation": {"source": "a calculated one from the Open Quantum Materials Database", "space_group": "P-3m1", "cell": {"a": 4.644, "c": 9.329}, "sites": [["La", "2d", "1/3", "2/3", 0.2433], ["Rh", "2d", "1/3", "2/3", 0.9225], ["Pt", "2d", "1/3", "2/3", 0.5879], ["In", "1a", 0, 0, 0], ["In", "1b", 0, 0, 0.5]]}}, "notes_on_the_results": {"notes": ["No lower state came from starting with parallel or opposed spins."]}, "run_times": {"relaxation_and_ground_state": ["The learned potential PET-MAD, first guess at the structure, which DFT may not use (8 atoms): 8 s on 4 vCPUs (AMD EPYC).", "Our DFT code, r²SCAN single point, 8 runs (8 atoms): from 10 s (256 k-points, light settings) to 25 s (243 k-points, spin-polarised, light settings) on 4 vCPUs (Intel Xeon), summing to 2.3 min.", "Our DFT code, r²SCAN single point, 4 runs (16 atoms, 128 k-points, spin-polarised, light settings): 12 to 25 s each on 16 vCPUs (Intel Xeon), summing to 70 s.", "Our DFT code, r²SCAN relaxation (8 atoms, 243 k-points, 6 steps): 23 s on 4 vCPUs (Intel Xeon).", "Our DFT code, r²SCAN single point with band energies (8 atoms, 375 k-points, bands at 167 k-points): 17 s on 16 vCPUs (Intel Xeon).", "Our DFT code, r²SCAN single point with density of states (8 atoms, 144 k-points, 1,152-point k-mesh for the density of states): 20 s on 4 vCPUs (Intel Xeon).", "Our DFT code, r²SCAN+SOC single point with density of states (8 atoms, 144 k-points, 1,152-point k-mesh for the density of states): 22 s on 16 vCPUs (Intel Xeon).", "Together these used 42 vCPU-minutes."]}}